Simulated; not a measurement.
{"title": "On bare anatase TiO₂(101), one Ti atom takes 3 dmae", "sort": "removal by an acid", "process": "A model of a step in thermal atomic layer etching. Materials and reagents are varied systematically, so this pair needn't be a known or workable etch.", "surface": "bare anatase TiO₂(101). The reacting atom is one of the top Ti atoms, chosen for its low coordination. It starts with 5 O as neighbours.", "notation": "Each energy is that of its equation's right side less the left, so it's negative where energy is released. What isn't in square brackets is a gas. dmae is 2-dimethylaminoethoxide.", "series": [{"series": "On oxides, a metal atom takes 3 dmae", "what_changes": "the surface", "here": "bare anatase TiO₂(101)"}, {"series": "On bare anatase TiO₂(101), one Ti atom takes 3 of an anionic ligand", "what_changes": "the ligand", "here": "dmae"}, {"series": "On bare anatase TiO₂(101), one Ti atom takes one dmae after another", "what_changes": "their number", "here": 3}], "method": {"slab": "The slab was cut from the bulk crystal, with 4 corrugated layers, of which the lowest is held. Its back is bare and relaxed. For this record DFT relaxed all but the 48 held atoms of the slab's 192 (Ti₆₄O₁₂₈), in a periodic cell of 12.73 by 12.73 Å at 107° (1.55 nm²) that is 32.5 Å high.", "dft": "Plane-wave PAW DFT in our DFT code, with a cutoff of 570 eV (around which the plane waves fade out), the Γ point alone, Gaussian smearing of 0.02 eV and a dipole correction. Each gas is one molecule in a box, at the same cutoff. Structures were converged on r²SCAN+rVV10's own forces, to 0.03 eV/Å unless a doubt says otherwise, by our optimiser, in which a learned potential only chooses the next point. Each energy is then a single point with a search for lower electronic states, magnetic ones included. The values in HSE06-D3(BJ), rev-vdW-DF2, RPBE and ωB97M-V are such single points on r²SCAN+rVV10's structures, and not those methods' own minima or saddles. RPBE has no dispersion term, so can put a state that dispersion binds, as it does a large adsorbed molecule, far too high.", "search": "Each changed surface was searched with the potential PET-MAD-S 1.6, learned from r²SCAN without spin, with D3(BJ) added, in 624 to 720 relaxations from random starts, short hot dynamics, ligands placed anew, hops of anions and hops of protons. Only forms in which every ligand is whole and bonded to the reacting atom, and no other metal atom has moved by over 1.6 Å, were counted. Those counts include a deeper search, from new starts and with more moves of anions, for the surface with 2 dmae on its Ti atom and 2 H on its O atoms and the surface with 3 dmae on its Ti atom and 3 H on its O atoms. More starts were then made from these states' forms and their relatives' (with other ligands, or more or fewer, on this slab or a like one), and most were first relaxed and ranked with a second learned potential. Such a start led DFT to the given form of [the surface with 2 dmae on its Ti atom and 2 H on its O atoms]. This record's counts and times leave out that ranking, and the starts that weren't kept. Molecules' shapes and spins were searched with the learned potential OrbMol-v2. DFT relaxed the lowest one or few of each, and its own lowest is given. A lower form may exist."}, "known_errors": ["This sort missed our check against whether acetylacetone etches oxide powders continuously, a little or not at all, which tests only an order. Over 9 cases, the energy of an atom's whole removal from one flat face in r²SCAN+rVV10 put 7 of 20 like pairs (35%) in the measured order, where the mark was 75% and chance gives 50%. So these energies alone don't tell which oxides an acid etches. No other acid was tested. Split afterwards, 4 of 6 pairs of one valence were right, but only 3 of the other 14. The likely reason is that these energies lack the entropy of the gas that is used up, and so favour a metal that takes more ligands.", "A search with twice the effort and another seed led DFT to a form of one of the changed surfaces over 0.1 eV lower in 11 of 46 repeated cases (by up to 1.33 eV). Those repeats were made without any deeper search. On halides, slabs with 1.5 to 2.1 times the atoms changed 12 cases' energies by 0.076 eV on average (2.1% of their mean size), and by at most 0.22. VASP, on the same structures and where it found the same total moments, changed 26 cases' energies by 0.035 eV on average (1.3% of their mean size), and by at most 0.18. A finer k-mesh changed 24 cases' energies by 0.007 eV on average (0.2% of their mean size), and by at most 0.08.", "With two or more ligands on the atom, one search alone can miss a far lower form. ", "Molecules and crystals passed our check of the changes between like cases, against measured or tabulated enthalpies, which include the vibrations that these energies lack. r²SCAN+rVV10's mean errors, with their shares of the enthalpies' mean size, were 0.17 eV (5%) for 19 sublimations of halides, 0.10 eV (9%) for 13 gaseous dimers and adducts, 0.31 eV (33%) for 9 gas reactions that each exchange two to four F for Cl (half of it from InF₃ alone) and 0.33 eV (35%) for 4 reactions that form gaseous acetylacetonates. In the first two groups its values mostly lie above the enthalpies. On r²SCAN+rVV10's structures the four shares were 4, 8, 50 and 52% in HSE06-D3(BJ); 11, 10, 39 and 46% in rev-vdW-DF2; 43, 42, 41 and 53% in RPBE; 4, 5, 35 and 24% in ωB97M-V.", "Energies are electronic ones, extrapolated to no smearing, with no zero-point, thermal or entropy terms and no spin–orbit coupling. They hold for this slab and coverage, and the slab's size wasn't varied for this case.", "These are differences between minima. No barrier was calculated, nor any decomposition of the ligands, and each gas is the one written molecule, though some would condense or form larger ones."], "doubts": ["Some of these results are doubtful; see the notes after them."], "values": [{"quantity": "energy to take up the last ligand from its acid", "definition": "[the surface with 2 dmae on its Ti atom and 2 H on its O atoms] + Hdmae → [the surface with 3 dmae on its Ti atom and 3 H on its O atoms]", "eV": {"r²SCAN+rVV10": -0.43, "HSE06-D3(BJ)": -0.32, "rev-vdW-DF2": -0.12, "RPBE": 1.79, "ωB97M-V": -0.54}, "agreement": "The 4 methods with dispersion agree on the sign, and span 0.42 eV, or 98% of r²SCAN+rVV10's value. RPBE, without dispersion, has the opposite sign to r²SCAN+rVV10."}], "notes": ["With 2 dmae, 1 of the surface's own O has changed site. That state's energy includes this, on which the methods can differ much.", "In the search for the surface with 3 dmae on its Ti atom and 3 H on its O atoms, the learned potential met a form 0.98 eV below its own lowest, in which a ligand was no longer bonded to the reacting atom, and which DFT didn't calculate (DFT met a form 0.16 eV lower in which a proton went back to a ligand or to a metal atom). That form was passed over, so the state may be metastable.", "With 3 dmae, 2 of the surface's own O have changed site. That state's energy includes this, on which the methods can differ much."], "states": {"about": "All of these are r²SCAN+rVV10's, unless a key names another method. An atom's number is its place in the cell, and a bonded neighbour is any atom within about 1.3 times the sum of the covalent radii. A slab's gap and edges are those of the whole thin slab at its k-points, surface states and underside included, so they aren't the material's own. The dipole is the whole cell's, and is positive where its positive end is on top. Numbers differ from state to state. Positions are those of the reacting atom, its ligands and their bonded neighbours, or of the atoms around a vacancy, with the vacuum along +z.", "each": [{"state": "the starting surface", "formula": "Ti₆₄O₁₂₈", "bonded_neighbours_Å": {"Ti181": "O149 1.77, O189 1.82, O173 1.97, O175 1.97, O164 2.03"}, "bonds_that_tie_it_to_the_surface_Å": {"Ti181": [1.77, 1.82, 1.97, 1.97, 2.03]}, "bader_charges_e": {"Ti181": 2.29}, "gap_eV": {"r²SCAN+rVV10": 2.84, "HSE06-D3(BJ)": 3.98}, "band_edges_from_the_vacuum_eV": {"r²SCAN+rVV10": {"highest_filled": -7.83, "lowest_empty": -4.99}, "HSE06-D3(BJ)": {"highest_filled": -8.55, "lowest_empty": -4.58}}, "dipole_e_Å": 0.01, "positions_Å": "O149 4.03 8.75 16.42; O164 6.37 7.03 17.39; O173 4.08 6.37 18.14; O175 6.32 9.41 18.14; Ti181 4.79 8.19 17.92; O189 3.51 9.14 18.80"}, {"state": "the surface with 2 dmae on its Ti atom and 2 H on its O atoms", "formula": "Ti₆₄C₈H₂₂N₂O₁₃₀", "other_starts_relaxed_by_dft_lie_higher_by_eV": [0.1, 0.36, 1.44, 1.44, 1.54, 1.54], "bonded_neighbours_Å": {"Ti181": "O195 1.80, O175 1.96, O173 1.97, O164 1.98, O211 2.03, O149 2.05", "H193": "O189 0.97", "H194": "O189 0.97"}, "bonds_that_tie_it_to_the_surface_Å": {"Ti181": [1.96, 1.97, 1.98, 2.05]}, "ligands'_bonds_to_metal_atoms_Å": ["dmae: O195–Ti181 1.80, N198–Ti183 2.53", "dmae: O211–Ti157 2.00, O211–Ti181 2.03, N214–Ti182 2.40"], "rise_from_its_starting_place_Å": 0.35, "bader_charges_e": {"Ti181": 2.36, "O195": -1.13, "N198": -1.05, "O211": -1.2, "N214": -1.05, "sum over the ligands": -0.97}, "gap_eV": {"r²SCAN+rVV10": 2.57, "HSE06-D3(BJ)": 3.65}, "dipole_e_Å": 1.15}, {"state": "the surface with 3 dmae on its Ti atom and 3 H on its O atoms", "formula": "Ti₆₄C₁₂H₃₃N₃O₁₃₁", "other_starts_relaxed_by_dft_lie_higher_by_eV": [0.28, 1.02, 1.06, 1.11, 1.11], "bonded_neighbours_Å": {"Ti181": "O228 1.81, O173 1.91, O164 1.92, O149 1.99, O193 2.01, O209 2.24", "H225": "O189 0.97", "H226": "O175 0.97", "H227": "O186 0.97"}, "bonds_that_tie_it_to_the_surface_Å": {"Ti181": [1.91, 1.92, 1.99]}, "ligands'_bonds_to_metal_atoms_Å": ["dmae: O193–Ti157 2.01, O193–Ti181 2.01, N196–Ti182 2.38", "dmae: O209–Ti179 2.08, O209–Ti181 2.24, N212–Ti179 2.45", "dmae: O228–Ti181 1.81, N231–Ti183 2.45"], "rise_from_its_starting_place_Å": 0.38, "bader_charges_e": {"Ti181": 2.35, "O193": -1.2, "N196": -1.05, "O209": -1.22, "N212": -1.08, "O228": -1.15, "N231": -1.05, "sum over the ligands": -1.58}, "gap_eV": {"r²SCAN+rVV10": 2.56, "HSE06-D3(BJ)": 3.68}, "band_edges_from_the_vacuum_eV": {"r²SCAN+rVV10": {"highest_filled": -5.99, "lowest_empty": -3.43}, "HSE06-D3(BJ)": {"highest_filled": -6.71, "lowest_empty": -3.03}}, "dipole_e_Å": 1.3, "positions_Å": "O149 3.83 8.81 16.63; Ti157 2.38 9.95 17.23; O164 6.17 9.60 17.86; O173 6.00 7.10 17.45; O175 4.51 15.18 20.01; Ti179 2.35 5.11 18.18; Ti181 4.80 8.33 18.30; Ti182 -0.54 9.75 18.11; Ti183 6.90 11.38 18.05; O186 6.49 4.86 18.94; O189 2.44 12.74 19.97; O193 3.22 9.37 18.96; C194 2.69 9.64 20.25; C195 1.46 8.81 20.60; N196 0.11 9.41 20.38; C197 -0.86 8.46 20.97; C198 -0.01 10.68 21.12; H199 2.52 10.72 20.34; H200 3.46 9.39 20.98; H201 1.52 8.56 21.67; H202 1.49 7.88 20.03; H203 -1.87 8.79 20.75; H204 -0.71 7.47 20.54; H205 -0.72 8.41 22.06; H206 0.25 10.52 22.18; H207 0.64 11.44 20.70; H208 -1.04 11.02 21.05; O209 3.70 6.49 18.97; C210 3.80 6.44 20.41; C211 2.72 5.63 21.07; N212 2.66 4.30 20.47; C213 3.88 3.56 20.86; C214 1.48 3.59 20.95; H215 3.75 7.45 20.82; H216 4.79 6.04 20.67; H217 1.74 6.10 20.95; H218 2.94 5.57 22.14; H219 4.04 3.66 21.94; H220 4.75 3.93 20.33; H221 3.76 2.51 20.60; H222 1.48 3.52 22.04; H223 0.57 4.10 20.61; H224 1.48 2.58 20.54; H225 3.15 13.36 20.19; H226 5.41 14.87 20.12; H227 6.89 5.64 19.35; O228 5.55 8.34 19.94; C229 6.11 8.85 21.10; C230 6.16 10.37 21.17; N231 7.26 11.06 20.45; C232 8.55 10.44 20.75; C233 7.28 12.44 20.99; H234 5.51 8.53 21.96; H235 7.11 8.42 21.24; H236 5.22 10.80 20.81; H237 6.26 10.62 22.23; H238 8.65 9.49 20.23; H239 9.35 11.09 20.40; H240 8.67 10.29 21.84; H241 6.29 12.88 20.88; H242 7.55 12.42 22.06; H243 8.00 13.04 20.45"}, {"state": "Hdmae", "formula": "C₄H₁₁NO", "bonded_neighbours_Å": {"H1": "O2 0.97"}, "bader_charges_e": {"H1": 0.57, "O2": -1.14, "N5": -1.05}}]}, "notes_on_the_results": {"doubts": ["In the surface with 2 dmae on its Ti atom and 2 H on its O atoms the ligands come within 2.6 Å of their periodic images, so its energy is that of a crowded layer.", "In the surface with 3 dmae on its Ti atom and 3 H on its O atoms the ligands come within 2.4 Å of their periodic images, so its energy is that of a crowded layer."]}, "run_times": ["r²SCAN+rVV10 relaxation in our DFT code, with the learned potential PET-MAD choosing the steps, 15 runs (192 to 243 atoms): 127 to 469 s each on 16 vCPUs (AMD EPYC, AMD EPYC 9755, Intel Xeon).", "r²SCAN+rVV10 single point in our DFT code, with a search for lower electronic states, 15 runs (192 to 243 atoms): 233 to 553 s each on 16 vCPUs (AMD EPYC, AMD EPYC 9755, Intel Xeon, Intel Xeon 6975P-C).", "search for low forms with the learned potential PET-MAD and D3(BJ), 7 runs (195 to 243 atoms): 2,826 to 11,103 s each on 16 vCPUs (AMD EPYC, Intel Xeon).", "search for low forms with the learned potential PET-MAD and D3(BJ) (192 atoms): 4,160 s on 32 vCPUs (AMD EPYC).", "rev-vdW-DF2 single point in our DFT code, with a search for lower electronic states, 3 runs (192 to 243 atoms): 201 to 271 s each on 16 vCPUs (AMD EPYC, AMD EPYC 9755).", "RPBE single point in our DFT code, with a search for lower electronic states, 3 runs (192 to 243 atoms): 111 to 217 s each on 16 vCPUs (AMD EPYC 9755, Intel Xeon).", "HSE06-D3(BJ) single point in our DFT code, with a search for lower electronic states (192 atoms): 30 s on one H200.", "ωB97M-V single point in our DFT code, with a search for lower electronic states (192 atoms): 55 s on one H200.", "HSE06-D3(BJ) single point in our DFT code, with a search for lower electronic states, 2 runs (226 to 243 atoms): 32 to 36 s each on one H100.", "ωB97M-V single point in our DFT code, with a search for lower electronic states, 2 runs (226 to 243 atoms): 84 to 88 s each on one H100.", "search for a molecule's low forms with the learned potential OrbMol-v2 (17 atoms): 43 s on 8 vCPUs (AMD EPYC).", "r²SCAN+rVV10 relaxation of a molecule in our DFT code, with the learned potential OrbMol-v2 choosing the steps (17 atoms): 22 s on 16 vCPUs (AMD EPYC).", "r²SCAN+rVV10 single point of a molecule in our DFT code, with a search for lower electronic states (17 atoms): 51 s on 8 vCPUs (AMD EPYC).", "rev-vdW-DF2 single point of a molecule in our DFT code, with a search for lower electronic states (17 atoms): 31 s on 8 vCPUs (AMD EPYC).", "RPBE single point of a molecule in our DFT code, with a search for lower electronic states (17 atoms): 18 s on 8 vCPUs (AMD EPYC).", "HSE06-D3(BJ) single point of a molecule in our DFT code, with a search for lower electronic states (17 atoms): 17 s on one H200.", "ωB97M-V single point of a molecule in our DFT code, with a search for lower electronic states (17 atoms): 19 s on one H200."]}